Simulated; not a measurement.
{"formula": "KTl2NbS4", "space_group": "Pmn2_1", "property": "electric field gradients and quadrupole couplings", "method": {"name": "r²SCAN+rVV10", "program": "dft", "known_error": "In our tests on 74 crystals, 83 quadrupole couplings of various elements lay typically 10% from the measured ones, and within 25% four times in five, though small ones can be far off."}, "notes": ["The gradients are for atoms at rest. Vzz is the tensor's principal value of largest size. A coupling is the size of eQVzz/h, for the isotope's tabulated quadrupole moment Q (Stone, IAEA, INDC(NDS)-0833, 2021). A site's number counts its element's sites in the structure's order.", "Spin–orbit coupling is left out, which can move the gradients at and beside Tl. In our tests it moved some heavy elements' by next to nothing, and Bi's in Bi₂Se₃ by over half.", "We haven't compared a gradient at Tl with measurement, so the known error doesn't cover it.", "The remaining notes are on the crystal's structure and ground state.", "The gap in r²SCAN+rVV10 is typically 20 to 30% too narrow, by our tests.", "With spin–orbit coupling a gap in r²SCAN+rVV10 is usually too narrow, so it needn't be nearer the real one than the gap without."], "values": {"sites": {"K": {"Vzz_1e21_V_per_m2": 0.96, "asymmetry": 0.54, "isotope": "39K", "quadrupole_coupling_size_MHz": 1.41, "highest_NQR_line_MHz": 0.736}, "Tl": {"Vzz_1e21_V_per_m2": -13.0, "asymmetry": 0.5}, "Nb": {"Vzz_1e21_V_per_m2": 5.69, "asymmetry": 0.24, "Vzz_axis": "at 85° to its shortest bond (to S)", "isotope": "93Nb", "quadrupole_coupling_size_MHz": 44.0, "highest_NQR_line_MHz": 7.3}, "S1": {"Vzz_1e21_V_per_m2": -0.68, "asymmetry": 0.22, "isotope": "33S", "quadrupole_coupling_size_MHz": 1.15, "highest_NQR_line_MHz": 0.579}, "S2": {"Vzz_1e21_V_per_m2": 3.75, "asymmetry": 0.73, "isotope": "33S", "quadrupole_coupling_size_MHz": 6.29, "highest_NQR_line_MHz": 3.41}, "S3": {"Vzz_1e21_V_per_m2": 2.33, "asymmetry": 0.71, "isotope": "33S", "quadrupole_coupling_size_MHz": 3.92, "highest_NQR_line_MHz": 2.12}}}, "structure": {"cell": {"a": 8.629, "b": 9.369, "c": 6.21}, "sites": [["K", "2a", 0, 0.0999, 0], ["Tl", "4b", 0.1977, 0.3444, 0.4787], ["Nb", "2a", 0, 0.7897, 0.5806], ["S", "2a", 0, 0.0252, 0.4965], ["S", "2a", 0, 0.7738, 0.9489], ["S", "4b", 0.2255, 0.6759, 0.4846]], "relaxed_in": "r²SCAN+rVV10", "starting_structure": "a calculated one from the Alexandria database"}, "ground_state": {"method": "r²SCAN+rVV10", "program": "dft", "energy_above_hull_meV_per_atom": 60, "magnetic_order": "none"}, "notes_on_the_results": {"notes": ["By Löwdin's projections, Nb's d orbitals hold 3.81 electrons, and dxy + dx²−y² − (dxz + dyz)/2 − dz² is +0.08, with z along the axis of Vzz. These counts move charge from anions to cations, so they compare only between sites with like neighbours, and to about 0.03 electron. A positive imbalance makes Vzz more positive, but uneven p orbitals, which aren't counted, often outweigh it."]}, "run_times": {"this_property": ["r²SCAN+rVV10 single point with electric field gradients (16 atoms, 72 k-points): 65 s on 4 vCPUs (Intel Xeon).", "r²SCAN+rVV10 single point (16 atoms, 72 k-points): 89 s on 4 vCPUs (Intel Xeon).", "Together these used 10 vCPU-minutes."]}}